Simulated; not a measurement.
{"formula": "MgHgS2", "space_group": "Pmc2_1", "property": "Pockels effect", "method": {"name": "r²SCAN perturbation theory for χ⁽²⁾, the Raman tensors, the Born charges and the vibrations at Γ, in a clamped cell at 0 K and at low optical frequency", "program": "The DFT code, with our own scripts for combining those by Veithen, Gonze and Ghosez's formula", "known_error": "In our tests on ten bulk crystals with gaps over 1.5 eV in r²SCAN, a main entry was typically 16% from the measured one and 0.6 to 1.3 times it, but three or four times off against films of AlN and GaN, and other entries were rougher."}, "notes": ["r is in Voigt's notation, with x, y and z along a, b and c. Symmetry gives the entries that aren't listed, and all change sign in the inverted crystal.", "Each largest value is over all polarisations of the light and directions of the field. The field's sense, which isn't given, is the one that makes r positive, and its parts' signs follow that.", "A field E changes the refractive index n by −n³rE/2.", "The tests that give the known error had no compound of Hg.", "The values leave out spin–orbit coupling.", "The remaining notes are on the crystal's structure and ground state.", "The gap in r²SCAN is typically 20 to 30% too narrow, by our tests."], "structure": {"cell": {"a": 4.113, "b": 7.057, "c": 6.689}, "sites": [["Mg", "2a", 0, 0.1691, 0], ["Hg", "2b", 0.5, 0.3271, 0.4958], ["S", "2a", 0, 0.1538, 0.6341], ["S", "2b", 0.5, 0.3259, 0.1121]], "relaxed_in": "r²SCAN", "starting_structure": "a calculated one from the Alexandria database"}, "values": {"largest_r_pm_per_V": 6.51, "largest_n3r_pm_per_V": 84.3, "largest_n3r_over_the_permittivity_along_the_field_pm_per_V": 7.0, "of_the_largest_r": {"light_polarised": "along c", "field": "along c", "electrons_part_pm_per_V": 2.48, "ions_part_pm_per_V": 4.03, "clamped_permittivity_along_the_field": 12.0, "vibrations_that_give_most": [{"frequency_cm-1": 84, "part_pm_per_V": 2.82, "kinetic_energy": "44% on S, 34% on Mg and 22% on Hg"}, {"frequency_cm-1": 33, "part_pm_per_V": 1.33, "kinetic_energy": "86% on Hg and 10% on S"}, {"frequency_cm-1": 238, "part_pm_per_V": -0.79, "kinetic_energy": "87% on S"}]}, "r_pm_per_V": {"r33": 6.51, "r23": -4.1, "r51": -3.94, "r42": -2.05, "r13": -1.9}, "electrons_parts_pm_per_V": {"r33": 2.48, "r23": -1.36, "r51": -1.18, "r42": -1.32, "r13": -1.16}, "ions_parts_pm_per_V": {"r33": 4.03, "r23": -2.74, "r51": -2.76, "r42": -0.74, "r13": -0.74}, "refractive_indices_for_light_polarised": {"along a": 2.369, "along b": 2.307, "along c": 2.348}}, "ground_state": {"method": "r²SCAN", "program": "dft", "energy_above_hull_meV_per_atom": 35, "magnetic_order": "none"}, "notes_on_the_results": {"notes": ["The electrons' response keeps r²SCAN's own gap, which is about 1.6 eV on its k-mesh, though a mesh can miss the band edges. The cell is clamped, as above its acoustic resonances, so the part that a piezoelectric strain adds is left out.", "The product n³r is largest for about the same light and field as r.", "The ratio of n³r to the clamped permittivity along the field is largest for about the same light and field as r."]}, "run_times": {"this_property": ["r²SCAN DFPT Raman tensors and χ⁽²⁾ with their ground state (8 atoms, 96 k-points, 360-point k-mesh for the density and further k-points of its own for the field's response): 3.0 min on 16 vCPUs (AMD EPYC).", "r²SCAN DFPT Γ-point phonons, permittivity and Born charges with their ground state (8 atoms, 90 k-points, further k-points of its own for the field's response): 52 s on 16 vCPUs (AMD EPYC).", "Together these used 62 vCPU-minutes."]}}